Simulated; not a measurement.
{"formula": "CaYTe2", "space_group": "R-3m", "property": "Bader charges", "method": {"name": "r²SCAN+rVV10, with Bader's analysis of the density", "program": "our DFT code", "known_error": "In our tests on over 100 crystals, our DFT code's and VASP's mean charges of an element differed by 0.01 e in the median, and by about 0.3 e at most, in perchlorates, where our DFT code's match a calculation with all the electrons."}, "notes": ["A Bader charge is not an oxidation state: in a salt it's usually smaller, and in an alloy it also counts how the atoms share the space.", "Our own script averages the atoms' charges, and gives any maximum of the density on a bond between two like atoms of a non-metal or metalloid to those atoms.", "Electrons between the atoms, as in an electride, count as an atom's unless the density has a maximum there.", "The values leave out spin–orbit coupling."], "structure": {"cell": {"a": 4.369, "c": 21.826}, "sites": [["Ca", "3a", 0, 0, 0], ["Y", "3b", 0, 0, 0.5], ["Te", "6c", 0, 0, 0.2488]], "relaxed_in": "r²SCAN+rVV10", "starting_structure": "a calculated one from the Alexandria database"}, "values": {"mean_charges_e": {"Ca": 1.41, "Y": 1.69, "Te": -1.55}, "mean_basin_volumes_Å3": {"Ca": 14.5, "Y": 17.4, "Te": 44.2}}, "ground_state": {"method": "r²SCAN+rVV10", "program": "our DFT code", "energy_above_hull_meV_per_atom": 29, "magnetic_order": "none"}, "run_times": {"this_property": ["Our DFT code, r²SCAN+rVV10 single point with Bader charges (4 atoms, 2,025 k-points): 32 s on 4 vCPUs (Intel Xeon)."]}}